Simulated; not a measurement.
{"formula": "PbUO2(SeO3)2", "space_group": "Pmc2_1", "property": "point defect", "of": {"defect": "Nb on U's site"}, "method": {"name": "HSE06 supercell at one k-point, with the atoms held where r²SCAN left them after a search in PBEsol, and corrected for its size", "program": "VASP 6.6.1, with our DFT code for the band gap and the permittivities, and pydefect 0.10.1 for the correction", "known_error": "Only two deep acceptors' levels were checked, which were 0.06 and 0.13 eV deeper than measured; it binds localised holes less deeply than our study in r²SCAN, by up to 2 eV in the widest gaps."}, "notes": ["Charges from +3 to −1 were calculated, in a supercell of 96 atoms whose images lie 11.8 Å apart. There, at one mean-value k-point, away from Γ, VASP relaxed 17 defect structures with PBEsol, and then, with r²SCAN, the best at each charge that the defect held. A relaxation stops, often at its first step in the second functional, once it is predicted to gain under 4 meV more in the first or 8 meV in the second, and that gain is counted. One that runs out of steps may have up to 50 meV left. The size correction (after Kumagai and Oba) uses a static permittivity of 8.1 to 18.6 by axis.", "This Nb has no valence electron left to give once the defect's charge is −1, so at +1 the further holes are on the host's atoms. Only the nearest neighbours are listed, so longer bonds may be left out.", "In such a compound of Pb, HSE06's gap may be too wide as well as too narrow, and the levels' depths err with it.", "The remaining notes are on the crystal's structure and ground state.", "Where empty 5f levels set the gap, that in r²SCAN can be far narrower than a hybrid functional's, and we haven't tested it against measurement.", "With spin–orbit coupling a gap in r²SCAN is usually too narrow, so it needn't be nearer the real one than the gap without."], "caution": "Some of these results are doubtful; see the notes after them.", "values": {"host_band_gap_eV": 3.55, "stable_charges": [2, 1, -1], "transition_levels": [{"charges": "+2/+1", "above_valence_band_eV": 0.73, "below_conduction_band_eV": 2.82}, {"charges": "+1/-1", "above_valence_band_eV": 1.17, "below_conduction_band_eV": 2.38}]}, "structure": {"cell": {"a": 11.955, "b": 5.922, "c": 11.464}, "sites": [["Pb", "2a", 0, 0.0082, 0], ["Pb", "2b", 0.5, 0.4377, 0.2003], ["U", "4c", 0.2481, 0.5039, 0.4454], ["Se", "2a", 0, 0.3531, 0.2516], ["Se", "2b", 0.5, 0.1043, 0.9326], ["Se", "4c", 0.2677, 0.1391, 0.669], ["O", "2a", 0, 0.0893, 0.1995], ["O", "2b", 0.5, 0.1993, 0.7948], ["O", "4c", 0.1073, 0.3318, 0.3503], ["O", "4c", 0.1529, 0.3249, 0.0313], ["O", "4c", 0.1652, 0.1975, 0.5692], ["O", "4c", 0.2197, 0.2508, 0.7951], ["O", "4c", 0.3463, 0.3406, 0.3589], ["O", "4c", 0.3518, 0.3509, 0.6135], ["O", "4c", 0.3902, 0.245, 0.9969]], "relaxed_in": "r²SCAN", "starting_structure": "a measured one from the Crystallography Open Database"}, "ground_state": {"method": "r²SCAN", "program": "our DFT code", "energy_above_hull_meV_per_atom": 0, "magnetic_order": "none"}, "notes_on_the_results": {"notes": ["VASP then ran HSE06 on five of the defect's structures and on the perfect cell, with the atoms held. Those are the states that were stable in r²SCAN or might become so, with any other spin that lay lowest in PBEsol but that neither of the two could hold, and the hybrid hasn't tested any other charge. The valence-band top is the perfect cell's highest level, moved by r²SCAN's step from its k-point to the true top, and the gap of 3.5 eV is HSE06's by our DFT code. These values leave out spin–orbit coupling, which narrows the ground state's gap by 0.19 eV.", "As the Fermi level rises through the gap, the defect's charge goes from +2 to +1, then −1. (+2/+1) lies 0.73 eV above the valence-band top and 2.82 eV below the conduction-band bottom. (+1/−1) lies 1.17 eV above the valence-band top and 2.38 eV below the conduction-band bottom. It takes more than one electron at once (negative U), and there the charge 0 lies 0.19 eV higher.", "Counting from the valence-band top, the study from r²SCAN's energies, in the same gap, has (+2/0) unsettled at 0.85 eV; (0/−1) at 1.26 eV. That study's energy at a charge of 0 isn't plain r²SCAN's, whose self-interaction tends to spread a carrier. The trapped hole's energy is taken from its orbital, as calculated in the same structure without that carrier.", "At a charge of −1, it has 7 O at 1.88 to 2.27 Å, where U had 5 O at 1.81 to 2.33 Å. At a charge of +1, it has 3 O at 1.78 to 2.10 Å, where U had 2 O at 1.82 Å, and one O atom has moved 1.2 Å off its site, and two O have formed a bond of 1.48 Å. At a charge of +2, with one unpaired electron and 91% of the atoms' spin on two O, it has 4 O at 1.77 to 2.16 Å, where U had 4 O at 1.81 to 2.28 Å (of which 1 O is now 2.30 Å away), and lies 0.3 Å off the site, and 2 O atoms have moved 0.8 to 1.1 Å off their sites, and two O have formed a bond of 1.36 Å.", "At a charge of +2, HSE06 leaves a force of 2.0 eV/Å, net of any in the perfect cell, on an atom, so that state might gain up to some tenths of an eV by relaxing. With self-interaction taken out, the study in r²SCAN traps a hole 1.26 eV from the valence-band top, at a charge of 0. Methods can differ by half an eV or more on such a carrier, even on one structure.", "At a charge of +3 at least one starting structure didn't settle, or rearranged the whole cell, and is left out. Where Nb has a partly filled d or f shell, its levels are less sure, since its structures and spins come from semilocal functionals, and a hybrid too can misplace such a shell. Much of the conduction-band bottom lies on U, whose 5f levels r²SCAN misplaces, so the defect's levels are less sure than usual.", "The remaining notes are on the crystal's structure and ground state.", "The ground state's band edges weren't searched for again with spin–orbit coupling, so its gap with that may be too wide."]}, "run_times": {"this_property": ["Our DFT code, r²SCAN single point (48 atoms, 12 k-points): 48 s on 4 vCPUs (AMD EPYC).", "Our DFT code, HSE06 single point (48 atoms, 8 k-points): 4.3 min on 32 vCPUs (AMD EPYC).", "Our DFT code, r²SCAN single point with band energies (48 atoms, 45 k-points, bands at 4 k-points): 28 s on 16 vCPUs (AMD EPYC).", "Our DFT code, r²SCAN DFPT Γ-point phonons, permittivity and Born charges with their ground state (48 atoms, 24 k-points, 96-point k-mesh for the field's response in a reduced basis): 5.6 h on 16 vCPUs (AMD EPYC).", "pydefect, finite-size charge corrections, 31 runs: 2 to 6 s each on 4 vCPUs, summing to 88 s.", "Its runs, timed or not, include those on the perfect crystal, and the semilocal search for the defect's structures."]}}